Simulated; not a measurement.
{"formula": "C14H8N2O6U", "space_group": "P-1", "property": "dielectric response", "method": {"name": "r²SCAN perturbation theory for the field, and r²SCAN+rVV10 finite displacements for the vibrations, at 0 K", "program": "dft", "known_error": "In our tests against measurements, in r²SCAN, electronic permittivities under 5, in transition metals' compounds, were typically 10% off (4 crystals), and static ones under 20 were 4% off (85, mostly measured at room temperature), but no tested crystal was molecular or hydrogen-bonded or had Pa or a heavier actinide."}, "notes": ["Harmonic stretches of bonds to H lie several per cent above the real ones.", "In our tests on crystals that have gaps under 1.5 eV and no Pb or Bi, the electronic permittivity was up to 40% off.", "Any group that turns in the real crystal, and would add to the static permittivity, is held here in one orientation.", "The indices and the reflectance, at normal incidence, hold well below the gap and above the vibrations, and the polarisability is by Clausius and Mossotti's relation. A single permittivity is a mean over directions, and the single index and the reflectance follow from the mean electronic permittivity. The principal indices are listed lowest first, and the birefringence is their spread.", "Tensors have x along a and y in the plane of a and b, and a Born tensor is that of the atom at its site's listed position, with a row for each direction of the field. An element's sites are numbered in the structure's order.", "The listed frequencies are harmonic, at Γ and transverse, with each degenerate set given once. Stability away from Γ wasn't calculated.", "The values leave out spin–orbit coupling.", "The remaining notes are on the crystal's structure and ground state.", "The gap in r²SCAN+rVV10 is typically 20 to 30% too narrow, by our tests.", "With spin–orbit coupling a gap in r²SCAN+rVV10 is usually too narrow, so it needn't be nearer the real one than the gap without."], "caution": "Some of these results are doubtful; see the notes after them.", "structure": {"cell": {"a": 5.005, "b": 5.54, "c": 12.933, "alpha": 96.21, "beta": 92.63, "gamma": 109.87}, "sites": [["N", "2i", 0.4147, 0.061, 0.4974], ["H", "2i", 0.1331, 0.3634, 0.5091], ["H", "2i", 0.1017, 0.658, 0.667], ["H", "2i", 0.3228, 0.9122, 0.3089], ["H", "2i", 0.3534, 0.623, 0.153], ["U", "1a", 0, 0, 0], ["C", "2i", 0.2265, 0.5328, 0.671], ["C", "2i", 0.2431, 0.3708, 0.5842], ["C", "2i", 0.3618, 0.7075, 0.8594], ["C", "2i", 0.3751, 0.5363, 0.7655], ["C", "2i", 0.408, 0.2128, 0.5911], ["C", "2i", 0.4469, 0.7867, 0.3135], ["C", "2i", 0.4635, 0.6247, 0.2271], ["O", "2i", 0.0208, 0.764, 0.0796], ["O", "2i", 0.1716, 0.8099, 0.8603], ["O", "2i", 0.4555, 0.2528, 0.0632]], "relaxed_in": "r²SCAN+rVV10", "starting_structure": "a measured one from the Crystallography Open Database"}, "values": {"static_permittivity": 5.25, "electronic_permittivity": 3.86, "ionic_permittivity": 1.39, "refractive_index": 1.96, "principal_refractive_indices": [1.548, 1.862, 2.39], "birefringence": 0.842, "reflectance_below_the_gap": 0.106, "electronic_polarisability_Å3_per_formula_unit": 38.9, "static_permittivity_tensor": [[5.47, -1.02, -0.83], [-1.02, 4.27, 1.92], [-0.83, 1.92, 6.01]], "electronic_permittivity_tensor": [[3.61, -0.89, -0.51], [-0.89, 3.38, 1.18], [-0.51, 1.18, 4.59]], "born_charges_e": [{"site": "N", "mean": 0.03, "tensor": [[-0.23, -0.13, -0.33], [0.06, -0.06, 0.4], [0.09, 0.15, 0.38]]}, {"site": "H1", "mean": 0.08, "tensor": [[0.13, 0.04, -0.11], [0.05, 0.16, 0.01], [-0.06, -0.03, -0.05]]}, {"site": "H2", "mean": 0.09, "tensor": [[0.02, 0.13, -0.01], [0.13, 0.1, -0.01], [-0.03, 0, 0.14]]}, {"site": "H3", "mean": 0.11, "tensor": [[0.06, 0.11, -0.03], [0.11, 0.11, -0.01], [-0.02, 0.01, 0.14]]}, {"site": "H4", "mean": 0.18, "tensor": [[0.21, 0, -0.01], [-0.05, 0.2, 0], [0.04, -0.04, 0.12]]}, {"site": "U", "mean": 5.82, "tensor": [[5.62, -0.33, -1.23], [-0.09, 5.24, 1.0], [1.14, 0.06, 6.6]]}, {"site": "C1", "mean": 0.05, "tensor": [[0.01, -0.24, -0.33], [0, 0.05, 0.28], [0.17, 0.09, 0.08]]}, {"site": "C2", "mean": -0.15, "tensor": [[-0.14, 0.15, 0.36], [-0.02, -0.21, -0.25], [-0.04, 0.01, -0.11]]}, {"site": "C3", "mean": 3.02, "tensor": [[3.5, -1.33, 0.38], [-0.82, 1.71, 1.86], [-0.28, 1.46, 3.87]]}, {"site": "C4", "mean": -0.61, "tensor": [[-0.17, 0.27, 0.49], [0.1, -0.47, -0.83], [0.34, -0.78, -1.19]]}, {"site": "C5", "mean": 0.04, "tensor": [[0.29, -0.07, 0.26], [-0.2, 0.03, -0.27], [-0.07, -0.13, -0.21]]}, {"site": "C6", "mean": -0.14, "tensor": [[-0.1, -0.09, -0.2], [0.02, -0.05, 0.08], [0.17, -0.09, -0.26]]}, {"site": "C7", "mean": -0.07, "tensor": [[-0.17, 0.14, 0.17], [-0.02, -0.16, -0.06], [-0.16, 0.08, 0.14]]}, {"site": "O1", "mean": -1.34, "tensor": [[-0.83, 0.25, -0.08], [0.35, -1.58, 0.59], [-0.42, 1.16, -1.62]]}, {"site": "O2", "mean": -2.11, "tensor": [[-3.08, 1.37, 1.1], [1.09, -1.31, -1.0], [1.11, -0.93, -1.93]]}, {"site": "O3", "mean": -2.08, "tensor": [[-2.3, -0.43, -1.05], [-0.75, -1.13, -1.29], [-1.4, -0.98, -2.81]]}], "infrared_active_frequencies_cm-1": [37, 57, 122, 132, 138, 162, 193, 231, 249, 267, 279, 360, 406, 423, 519, 555, 586, 632, 650, 721, 800, 813, 853, 868, 895, 930, 981, 1017, 1023, 1120, 1162, 1176, 1258, 1311, 1375, 1393, 1428, 1490, 1513, 1595, 1630, 3175, 3190, 3191, 3207], "permittivity_that_each_adds": [0.01, 0.02, 0.13, 0.01, 0.12, 0.04, 0.02, 0.13, 0.17, 0.07, 0.08, 0.0, 0.14, 0.0, 0.03, 0.01, 0.01, 0.02, 0.0, 0.02, 0.01, 0.01, 0.0, 0.0, 0.01, 0.05, 0.0, 0.0, 0.0, 0.0, 0.0, 0.0, 0.01, 0.0, 0.02, 0.15, 0.0, 0.08, 0.0, 0.0, 0.0, 0.0, 0.0, 0.0, 0.0], "other_optical_frequencies_cm-1": [75, 93, 128, 145, 164, 174, 188, 211, 255, 309, 314, 343, 426, 485, 499, 576, 637, 700, 716, 785, 842, 845, 862, 887, 941, 985, 1017, 1026, 1121, 1148, 1178, 1206, 1320, 1380, 1422, 1444, 1458, 1491, 1523, 1601, 1634, 3177, 3187, 3191, 3207], "highest_polar_longitudinal_frequency_cm-1": 3207}, "ground_state": {"method": "r²SCAN+rVV10", "program": "dft", "energy_above_hull_meV_per_atom": 260, "magnetic_order": "none"}, "notes_on_the_results": {"notes": ["Light that passes straight through the layers has indices of 1.766 and 2.389, which differ by 0.623. The least direct gap is only 1.43 eV in r²SCAN+rVV10, whose gaps are usually too narrow, so the electronic permittivity and the figures that grow with it may be too large. In our tests r²SCAN's ε∞ was 7% above measurement in GaAs, but 29% in Cu₂O, whose band edge has d states.", "For a field straight across the layers the static permittivity is 3.03. Of the 1.39 that the ions add to the mean permittivity, 0.17 comes from the vibration at 249 cm⁻¹ (kinetic energy 77% O and 18% U), 0.15 from that at 1393 cm⁻¹ (73% C and 25% O) and 0.14 from that at 406 cm⁻¹ (58% O, 25% C and 13% N). The lowest vibration that adds 0.1 or more is at 122 cm⁻¹ (36% C, 34% O and 20% U), and adds 0.13. The polar vibrations' mean frequency, weighted by what each adds and taken over inverse squares, is 228 cm⁻¹. That leaves out those under 122 cm⁻¹, which together add only 0.03.", "The lowest optical vibration's kinetic energy is 45% C, 24% N and 21% U, and the highest one's 92% H.", "The lowest vibration at Γ, at 37 cm⁻¹, is too near zero to tell whether the crystal would distort.", "The structure's symmetry forbids piezoelectricity.", "The remaining notes are on the crystal's structure and ground state.", "Its volume ends 6% smaller than in the measured structure from which it began. The calculation leaves out thermal and zero-point expansion."]}, "run_times": {"this_property": ["r²SCAN+rVV10 finite-difference Γ-point phonons with their ground state (31 atoms, 72 k-points): 45 min on 16 vCPUs (AMD EPYC).", "r²SCAN DFPT permittivity and Born charges with their ground state (31 atoms, 72 k-points, 896-point k-mesh for the field's response in a reduced basis): 17 min on 16 vCPUs (AMD EPYC).", "Together these used 17 vCPU-hours."]}}